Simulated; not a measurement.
{"formula": "VCrIr6", "space_group": "P-6m2", "property": "plasma frequency and Fermi velocity", "method": {"name": "r²SCAN", "program": "The DFT code and BoltzTraP2 26.3.1", "known_error": "In our tests on 28 metals, its plasma frequencies missed the measured ones by 13% in the median and were mostly too high, most of all in the magnets Fe and FeSn, at 1.7 and 2.6 times the measured."}, "notes": ["BoltzTraP2 interpolated the bands from 198 irreducible k-points. The sums over the Fermi surface are at 300 K, without spin–orbit coupling. The plasma frequency is Drude's, unscreened. All electrons are taken to have one mean free path λ, which isn't calculated. Correlations that make electrons heavier are left out.", "These are the figures of the magnetic order that is given, and can change much with that order.", "The remaining notes are on the crystal's structure and ground state.", "r²SCAN puts the magnetic metals Cr, Fe and Co too low in energy beside many of their compounds, so one that has been made can seem unstable, most of all where that element is among its competing phases.", "r²SCAN can give a metal moments that are too large, or that the real one lacks, and can choose the wrong order."], "values": {"plasma_frequency_eV": 4.25, "rms_fermi_velocity_1e5_m_per_s": 4.06, "resistivity_times_mean_free_path_1e-16_ohm_m2": 11.9, "lowest_plasma_frequency_eV": 3.55, "highest_plasma_frequency_eV": 4.56, "resistivity_times_mean_free_path_along_best_axis_1e-16_ohm_m2": 10.7, "resistivity_times_mean_free_path_along_worst_axis_1e-16_ohm_m2": 15.5}, "structure": {"cell": {"a": 5.422, "c": 4.314}, "sites": [["V", "1a", 0, 0, 0], ["Cr", "1d", "1/3", "2/3", 0.5], ["Ir", "3j", 0.4975, 0.5025, 0], ["Ir", "3k", 0.8339, 0.1661, 0.5]], "relaxed_in": "r²SCAN", "starting_structure": "a calculated one from the Open Quantum Materials Database"}, "ground_state": {"method": "r²SCAN", "program": "dft", "energy_above_hull_meV_per_atom": 25, "magnetic_order": "antiferromagnetic"}, "notes_on_the_results": {"notes": ["The plasma frequency is 4.56 eV in the ab plane and 3.55 along c, with a root mean square of 4.25. On their own k-mesh, these sums have 0.58 states per eV and atom at the Fermi level.", "The resistivity times λ is 10.7 × 10⁻¹⁶ Ω m² in the ab plane and 15.5 along c, with a harmonic mean of 11.9."]}, "run_times": {"this_property": ["r²SCAN single point with band energies, 5 runs (16 atoms, 486 k-points, spin-polarised): from 34 s (bands at 48 k-points) to 2.0 min (bands at 320 k-points) on 16 vCPUs (AMD EPYC), summing to 6.5 min.", "BoltzTraP2, band interpolation and Boltzmann transport, 3 runs (16 atoms, 36 bands): from 12 s (48 irreducible k-points) to 15 s (95 irreducible k-points) on 4 vCPUs (AMD EPYC), summing to 40 s.", "Together these used 1.8 vCPU-hours."]}}